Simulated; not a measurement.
{"formula": "C18H8F2S2", "space_group": "P2_1/c", "property": "relaxed structure and formation energy", "method": {"name": "r²SCAN+rVV10", "program": "dft", "known_error": "On molecular and organic crystals with hydrogen in our tests, none with a Hubbard U, it put 14 formation energies 0.1 eV per atom below their measured enthalpies, and made volumes 5% too small, on average. Its competing phases and elements may have used any of our builds. Put on one zero, their energies agreed within 0.13 meV per atom in nine of ten, but about one magnetic run in fifty ended in another state."}, "notes": ["A learned potential took the relaxation's first steps, and DFT finished it. No distortion of lower symmetry was looked for, except any that an order of spins or orbitals brings, so the crystal may be unstable against one.", "The hull is built from a list of measured and predicted phases of these elements, in the same method. Most of those were relaxed by a learned potential and then loosely by DFT, which in a few left the potential's cell as it was.", "The formation energy leaves out zero-point energy, which matters with so much hydrogen.", "The cohesive energy is relative to free atoms, and not to free molecules.", "An organic compound can lie far above the hull and still keep, since its bonds change only over high barriers.", "The groups are judged by their atoms' distances, and leave out bonds to metals.", "A label such as C1 counts that element's sites, in the structure's order.", "The formation energy is relative to graphite, H₂ molecules, orthorhombic S₈ and F₂ molecules.", "Our list of phases has no other structure of this formula, so none was compared.", "In a crystal of molecules, the gap in r²SCAN+rVV10 was typically 35 to 45% narrower than by G₀W₀ in our tests."], "values": {"formation_energy_eV_per_atom": -0.09, "energy_above_hull_meV_per_atom": 198, "cohesive_energy_eV_per_atom": 5.6, "band_gap_eV": 2.54, "gap_is_direct": true, "least_direct_gap_eV": 2.54, "density_g_per_cm3": 1.71, "volume_Å3_per_atom": 10.57, "magnetic_order": "none", "covalent_groups_of_non_metals_per_formula_unit": {"C18H8F2S2": 1}, "dimensions_of_bonding": 0, "is_polar": false, "nearest_neighbours_Å": {"C–H": 1.08, "C–F": 1.35, "C–C": 1.38, "C–S": 1.74}, "neighbours": {"C1 and C2": "2 C at 1.38 to 1.42 Å (121 to 122° apart) and 1 S at 1.74 to 1.75 Å", "C3 and C6": "3 C at 1.39 to 1.44 Å", "C4, C7, C8 and C9": "1 H at 1.08 Å and 2 C at 1.39 to 1.40 Å (C–C–C 119 to 121°)", "C5": "1 F at 1.35 Å and 2 C at 1.38 and 1.39 Å", "H1, H2, H3 and H4": "1 C at 1.08 Å", "S": "2 C at 1.74 and 1.75 Å (91° apart)", "F": "1 C at 1.35 Å"}, "lowest_mixture_of_other_formulas": [{"formula": "C", "share_of_atoms": 0.55}, {"formula": "CH4", "space_group": "I-43m", "share_of_atoms": 0.25, "formation_energy_eV_per_atom": -0.258, "structure_is_from": "the Materials Project"}, {"formula": "HF", "space_group": "Cmc2_1", "share_of_atoms": 0.133, "formation_energy_eV_per_atom": -1.678, "structure_is_from": "our own calculations"}, {"formula": "S", "share_of_atoms": 0.067}], "energy_above_that_mixture_meV_per_atom": 198}, "structure": {"cell": {"a": 7.718, "b": 3.834, "c": 21.45, "beta": 92.35}, "sites": [["C", "4e", 0.0619, 0.0988, 0.4432], ["C", "4e", 0.0948, 0.6113, 0.646], ["C", "4e", 0.1138, 0.6666, 0.0441], ["C", "4e", 0.1552, 0.041, 0.2015], ["C", "4e", 0.1717, 0.5639, 0.9865], ["C", "4e", 0.2046, 0.6647, 0.5959], ["C", "4e", 0.3271, 0.1467, 0.2067], ["C", "4e", 0.3773, 0.5546, 0.602], ["C", "4e", 0.4366, 0.1025, 0.157], ["H", "4e", 0.0701, 0.0761, 0.2399], ["H", "4e", 0.3763, 0.2668, 0.2496], ["H", "4e", 0.4635, 0.5923, 0.564], ["H", "4e", 0.4303, 0.6926, 0.3386], ["S", "4e", 0.1167, 0.2417, 0.3697], ["F", "4e", 0.3373, 0.6225, 0.972]], "relaxed_in": "r²SCAN+rVV10", "before_relaxation": {"source": "a measured one from the Crystallography Open Database", "space_group": "P2_1/c", "cell": {"a": 7.823, "b": 3.911, "c": 21.623, "beta": 92.5}, "sites": [["C", "4e", 0.0604, 0.0981, 0.4436], ["C", "4e", 0.0973, 0.6149, 0.6447], ["C", "4e", 0.113, 0.6636, 0.0436], ["C", "4e", 0.1568, 0.0374, 0.1998], ["C", "4e", 0.1678, 0.5607, 0.9867], ["C", "4e", 0.2043, 0.6677, 0.5951], ["C", "4e", 0.3274, 0.1405, 0.2046], ["C", "4e", 0.3753, 0.5586, 0.6012], ["C", "4e", 0.434, 0.0956, 0.1556], ["H", "4e", 0.0832, 0.07, 0.2331], ["H", "4e", 0.3712, 0.2426, 0.2419], ["H", "4e", 0.45, 0.5906, 0.5682], ["H", "4e", 0.4508, 0.6721, 0.3405], ["S", "4e", 0.1131, 0.2393, 0.3702], ["F", "4e", 0.3326, 0.6202, 0.9716]]}}, "measured": ["Measured at 150 K: a = 7.823 Å, b = 3.911 Å, c = 21.623 Å and β = 92.50° (Organic & biomolecular chemistry, 2011; COD 7151754). The relaxed volume is 4.0% smaller. In the measured cell, the relaxed fractional coordinates put every atom but H within 0.06 Å of its measured place, and every H within 0.20 Å. A measured place of H is often rough, above all where it was found with X-rays, which hardly see H and put it too near the atom that it is bonded to."], "notes_on_the_results": {"notes": ["The strongest bonds, judged by their lengths, form separate C₁₈H₈S₂F₂ groups, and the shortest contact between those is H–H at 2.25 Å. Between atoms other than H it is F–F at 2.90 Å.", "No moments survive from a start with parallel spins.", "The band gap is direct, at Γ."]}, "run_times": {"relaxation_and_ground_state": ["The learned potential PET-MAD, first guess at the structure, which DFT may not use (60 atoms): 24 s on 4 vCPUs (Intel Xeon).", "r²SCAN+rVV10 single point (60 atoms, 18 k-points, spin-polarised): 10 s on 16 vCPUs (AMD EPYC).", "r²SCAN+rVV10 relaxation, 3 runs (60 atoms): from 13 s (18 k-points, 2 steps) to 30 s (18 k-points, 13 steps) on 16 vCPUs, summing to 56 s.", "r²SCAN+rVV10 single point with band energies, 2 runs (60 atoms, 18 k-points): 5 s (bands at 5 k-points) and 38 s (bands at 60 k-points) on 16 vCPUs.", "Together these used 31 vCPU-minutes."]}}